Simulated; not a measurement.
{"formula": "NiPtZn6", "space_group": "Fmmm", "property": "relaxed structure and formation energy", "method": {"name": "r²SCAN", "program": "dft", "known_error": "On alloys and other crystals with few anions or none in our tests, it missed measured formation enthalpies by 0.05 eV per atom and volumes by 1.5% on average. Its competing phases and elements may have used any of our builds. Put on one zero, their energies agreed within 0.13 meV per atom in nine of ten, but about one magnetic run in fifty ended in another state."}, "notes": ["A learned potential took the relaxation's first steps, and DFT finished it. No distortion of lower symmetry was looked for, except any that an order of spins or orbitals brings, so the crystal may be unstable against one.", "The values with spin–orbit coupling rest on a further run, with no atom moved. All the others leave it out.", "The hull is built from a list of measured and predicted phases of these elements, in the same method. Most of those were relaxed by a learned potential and then loosely by DFT, which in a few left the potential's cell as it was.", "In our tests the cohesive energies of 22 transition metals missed by 0.4 eV per atom on average, and a compound carries its elements' errors in proportion.", "The states at the Fermi level are averaged over about 0.1 eV.", "A label such as Zn1 counts that element's sites, in the structure's order.", "The formation energy is relative to ferromagnetic fcc Ni, fcc Pt and hcp Zn.", "Our list of phases has no other structure of this formula, so none was compared."], "values": {"formation_energy_eV_per_atom": -0.237, "energy_above_hull_meV_per_atom": 86, "cohesive_energy_eV_per_atom": 2.63, "band_gap_eV": 0.0, "states_at_fermi_level_per_eV_per_atom": 0.3, "unenhanced_sommerfeld_coefficient_mJ_per_K2_per_mol_of_atoms": 0.72, "density_g_per_cm3": 9.98, "volume_Å3_per_atom": 13.44, "magnetic_order": "none", "formation_energy_with_spin_orbit_eV_per_atom": -0.23, "band_gap_with_spin_orbit_eV": 0.0, "states_at_fermi_level_with_spin_orbit_per_eV_per_atom": 0.31, "dimensions_of_bonding": 3, "is_polar": false, "nearest_neighbours_Å": {"Zn–Zn": 2.57, "Ni–Zn": 2.61, "Pt–Zn": 2.63}, "neighbours": {"Ni": "10 Zn (2 at 2.61 and 8 at 2.63 Å) and 2 Pt at 2.73 Å [cuboctahedron]", "Pt": "10 Zn (8 at 2.63 and 2 at 2.72 Å) and 2 Ni at 2.73 Å [cuboctahedron]", "Zn1": "1 Ni at 2.61 Å, 10 Zn (4 at 2.65, 4 at 2.71 and 2 at 2.74 Å) and 1 Pt at 2.72 Å [cuboctahedron]", "Zn2": "8 Zn at 2.57 to 2.76 Å, 2 Ni at 2.63 Å and 2 Pt at 2.63 Å [cuboctahedron]"}, "lowest_mixture_of_other_formulas": [{"formula": "PtZn3", "space_group": "I4/mmm", "share_of_atoms": 0.5, "formation_energy_eV_per_atom": -0.441, "structure_is_from": "the Materials Project"}, {"formula": "Ni16Zn53", "space_group": "Cmce", "share_of_atoms": 0.466, "formation_energy_eV_per_atom": -0.201, "structure_is_from": "the Materials Project"}, {"formula": "NiZn", "space_group": "P4/mmm", "share_of_atoms": 0.034, "formation_energy_eV_per_atom": -0.254, "structure_is_from": "the Materials Project"}], "energy_above_that_mixture_meV_per_atom": 86}, "structure": {"cell": {"a": 5.468, "b": 7.383, "c": 10.656}, "sites": [["Ni", "4a", 0, 0, 0], ["Pt", "4b", 0, 0, 0.5], ["Zn", "8i", 0, 0, 0.2447], ["Zn", "16j", 0.25, 0.25, 0.1205]], "relaxed_in": "r²SCAN", "before_relaxation": {"source": "a calculated one from the Alexandria database", "space_group": "Fmmm", "cell": {"a": 5.653, "b": 7.405, "c": 10.785}, "sites": [["Ni", "4a", 0, 0, 0], ["Pt", "4b", 0, 0, 0.5], ["Zn", "8i", 0, 0, 0.2451], ["Zn", "16j", 0.25, 0.25, 0.1212]]}}, "notes_on_the_results": {"notes": ["No lower state came from starting with parallel or opposed spins."]}, "run_times": {"relaxation_and_ground_state": ["The learned potential PET-OMat, first guess at the structure, which DFT may not use (8 atoms): 8 s on 4 vCPUs (AMD EPYC).", "r²SCAN single point, 7 runs (8 atoms): from 9 s (320 k-points, light settings) to 28 s (972 k-points) on 4 vCPUs (Intel Xeon), summing to 1.9 min.", "r²SCAN single point, 4 runs (16 atoms, spin-polarised, light settings): from 10 s (160 k-points) to 18 s (180 k-points) on 16 vCPUs, summing to 53 s.", "r²SCAN relaxation (8 atoms, 384 k-points, 6 steps): 8 s on 16 vCPUs (AMD EPYC).", "r²SCAN single point with band energies (8 atoms, 432 k-points, bands at 332 k-points): 8 s on 16 vCPUs (AMD EPYC).", "r²SCAN single point with density of states (8 atoms, 189 k-points, 1,512-point k-mesh for the density of states): 33 s on 4 vCPUs (Intel Xeon).", "r²SCAN+SOC single point with density of states (8 atoms, 189 k-points, 1,512-point k-mesh for the density of states): 26 s on 16 vCPUs (AMD EPYC).", "Together these used 36 vCPU-minutes."]}}